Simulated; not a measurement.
{"formula": "Li3PO4", "space_group": "Pmn2_1", "property": "spin–orbit splittings at the band edges", "method": {"name": "r²SCAN with spin–orbit coupling", "program": "dft", "known_error": "In our tests on 11 semiconductors with no atom heavier than tellurium, r²SCAN's split-off energies were typically 5% under the measured ones (in Carrier and Wei, arXiv:cond-mat/0403409), while its gaps are usually too narrow, and its spin splittings have had only one test against measurement (Sakano et al., arXiv:1205.3005)."}, "notes": ["The bands, and so the gap, were made self-consistent with spin–orbit coupling, with no atom moved.", "Coordinates of k are in the reciprocal axes of the conventional cell.", "The remaining notes are on the crystal's structure and ground state.", "The gap in r²SCAN is typically 20 to 30% too narrow, by our tests."], "values": {"r²SCAN_gap_without_the_coupling_eV": 6.83, "r²SCAN_gap_with_the_coupling_eV": 6.83, "valence_top_at": "zone-boundary point k = (0, 0.5, 0)", "conduction_bottom_at": "Γ", "valence_spin_splitting_meV": 0, "valence_spin_splitting_coefficient_α_eV_Å": "under 0.05", "conduction_spin_splitting_meV": 0, "conduction_spin_splitting_coefficient_α_eV_Å": "under 0.05"}, "measured": ["Measured on Li3PO4 (Pnma): optical gap 8.37 eV (single crystal, 78 K, optical absorption edge at K = 100 cm-1)."], "structure": {"cell": {"a": 6.086, "b": 5.213, "c": 4.83}, "sites": [["Li", "2a", 0, 0.1581, 0], ["Li", "4b", 0.2473, 0.3272, 0.5009], ["P", "2a", 0, 0.8254, 0.509], ["O", "2a", 0, 0.1065, 0.4072], ["O", "2a", 0, 0.8198, 0.8285], ["O", "4b", 0.2082, 0.6865, 0.4026]], "relaxed_in": "r²SCAN", "starting_structure": "a measured one from the Crystallography Open Database"}, "ground_state": {"method": "r²SCAN", "program": "dft", "energy_above_hull_meV_per_atom": 0, "magnetic_order": "none"}, "notes_on_the_results": {"notes": ["Without the coupling, neither edge is a threefold level that lies clear of the other bands, so no split-off energy is given.", "Spins at the valence edge: the band's two branches lie within 1 meV of each other. Near the zone-boundary point k = (0, 0.5, 0) they have no splitting that is linear in k, or one with a coefficient under 0.05 eV Å.", "Spins at the conduction edge: the band's two branches lie within 1 meV of each other. Near Γ they have no splitting that is linear in k, or one with a coefficient under 0.05 eV Å."]}, "run_times": {"this_property": ["r²SCAN+SOC single point with band energies (16 atoms, 72 k-points, with a search for the band edges over many further k-points): 22 s on 16 vCPUs (AMD EPYC)."]}}